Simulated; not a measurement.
{"formula": "WC", "space_group": "P-6m2", "property": "the elastic constants, and the bulk, shear and Young's moduli, in HSE06", "method": {"name": "small strains in HSE06, starting from the crystal as relaxed in HSE06", "program": "dft", "run_in": "HSE06", "as_run": ["The DFT code strained the relaxed crystal in HSE06. Its stresses are corrected for a coarse k-mesh by runs of r²SCAN. r²SCAN has next to no gap there, so that correction is rough."], "in_general": "The crystal is relaxed in HSE06, with D3 dispersion if its ground state is in HSE06+D3 or has layers, chains or molecules, and strained slightly along each independent direction, in its magnetic order. Each cell's atoms are relaxed on a coarse k-mesh, and r²SCAN's change of stress on a fine one corrects for that, except in magnetic, correlated or nearly gapless insulators. The moduli are Hill's means at 0 K. The DFT code relaxes the crystal and each strained cell's atoms, and gives the stresses. Our own scripts combine them and fit the constants."}, "caution": "Some of these results are doubtful; see the notes after them.", "structure": {"cell": {"a": 2.899, "c": 2.827}, "sites": [["W", "1a", 0, 0, 0], ["C", "1d", "1/3", "2/3", 0.5]], "relaxed_in": "HSE06", "starting_structure": "a measured one from the Crystallography Open Database"}, "values": {"bulk_modulus_in_HSE06_in_GPa": 427, "shear_modulus_in_HSE06_in_GPa": 320, "Young's_modulus_in_HSE06_in_GPa": 767}, "notes_on_the_results": {"notes": ["The DFT code strained the relaxed crystal in HSE06. Its stresses are corrected for a coarse k-mesh by runs of r²SCAN. r²SCAN has next to no gap there, so that correction is rough.", "Elastic constants in GPa (atoms relaxed under strains of about 2%, x along a and y in the plane of a and b): C₁₁ = 784, C₁₂ = 257, C₁₃ = 177, C₃₃ = 1067, C₄₄ = 343.", "A polycrystal, by Hill's mean: bulk modulus 427 GPa, shear modulus 320 GPa, Young's modulus 767 GPa, Poisson's ratio 0.20.", "With 4,096 k-points on the coarse mesh in place of 2,744, the bulk and shear moduli are 427 and 320 GPa, and single strains' stiffnesses move by up to 1%.", "Held at the hybrid's lattice and not its own, and with its atoms relaxed, r²SCAN gives a bulk modulus of 426 GPa and a shear modulus of 306 GPa."], "on_the_method": {"caveats": ["With 4,096 k-points on the coarse mesh in place of 2,744, the bulk and shear moduli are 427 and 320 GPa, and single strains' stiffnesses move by up to 1%."]}}, "run_times": {"this_calculation": ["r²SCAN relaxation in a fixed cell for the elastic constants, 5 runs (2 atoms, 22,736 k-points): from 6 s (1 step) to 1.8 min (3 steps) on 16 vCPUs (Intel Xeon), summing to 3.1 min.", "HSE06 relaxation in a fixed cell for the elastic constants, 4 runs (2 atoms, 14×14×14 k-mesh): from 2.1 min (1 step) to 5.7 min (4 steps) on 16 vCPUs (Intel Xeon), summing to 16 min.", "r²SCAN single point for the elastic constants, 10 runs (2 atoms): from 2 s (16×16×16 k-mesh) to 28 s (22,736 k-points) on 4 vCPUs, summing to 95 s.", "r²SCAN single point for the elastic constants, 2 runs (2 atoms, 22,736 k-points): 35 to 37 s each on 16 vCPUs (Intel Xeon).", "HSE06 single point for the elastic constants, 4 runs (2 atoms, 16×16×16 k-mesh): 48 s to 4.3 min each on 16 vCPUs (AMD EPYC), summing to 9.2 min.", "Together these used 7.9 vCPU-hours."]}}